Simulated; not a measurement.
{"material": "amorphous SiO₂/largely crystalline HfO₂ with an oxide layer of 75% Al and 25% Ca", "family": "dipole layers between amorphous silica and largely crystalline hafnia", "design": {"dopant": "Ca", "codopant": "Al", "share": 75}, "added_cations_1e14_per_cm2": {"Al": 5.44, "Ca": 1.81}, "method": "Learned potentials made this structure. NEP89 quenched the two films, and PET-MAD relaxed them, and then, with every mass set to 25 u, melted the middle of the stack at 5000 K, held it at 3200 K for 4.5 ps, cooled it to 1400 K in 9 ps and then to 100 K, and relaxed it. r²SCAN at 500 eV (PAW, Γ point, dipole correction) then relaxed it for up to 12 steps, towards 0.12 eV/Å. Atoms tagged 0 stayed where the potentials put them, and those tagged 2 moved as one body. The undoped stacks' and crystalline oxides' values were calculated beforehand in the DFT code, with the same PAW files. A threshold shift is the vacuum step of a blank, which is the same stack with a layer of HfO₂, less this stack's.", "check_against_measurements": "This method missed its check: for six elements, differences between mean shifts were 0.32 V off, where 0.25 was allowed and predicting no change gives 0.44. That supports a large change's direction, and not its size. The other quantities are unchecked. Measured with Al alone, in other stacks: +40 mV for each 10¹⁴/cm² (Suarez-Segovia et al., IEEE Electron Device Letters), and +0.12 V for 0.56 nm of its oxide (Zheng et al., IEEE Transactions on Electron Devices, 2022). No measured shift was compared for Ca.", "limits": "There is no silicon channel, gate metal or fixed charge, and the layer was put at the interface by hand. The potentials have no explicit long-range electrostatics. PET-MAD's energies favour large dipoles more than r²SCAN's do, so it probably exaggerates differences between layers. The slab's free faces can set its gap. The melt's height is fixed by an assumed volume for each oxide, which the added thickness mostly repeats.", "note": "This is one small glass. Its step scatters from glass to glass by 0.6 to 1.2 V, depending on the layer, so only the mean of many is a prediction. A state's shares are as the DFT code divides it among the atoms, and another division would give other shares.", "zero_of_the_shifts": "The blank only adds HfO₂ to HfO₂, which should shift nothing, yet its vacuum step lies 0.26 ± 0.05 V from that of the stack with no layer, for an unknown cause. So the zero of these shifts is unsure by about that much, and those from the blank were mostly more negative than the measured ones. This layer's mean shift is negative from the blank and positive from the stack with no layer, so the calculation doesn't show which way it moves a threshold.", "threshold_shift_of_all_cells_V": {"mean": -0.211, "standard_error": 0.076, "cells": 126, "mean_from_the_stack_with_no_layer": 0.06}, "r2SCAN": {"vacuum_step_hafnia_less_silica_eV": -1.461, "slab_gap_eV": 3.879, "highest_filled_state_shares": {"O": 0.94, "Si": 0.03, "Hf": 0.0, "Ca": 0.03, "Al": 0.0}, "lowest_empty_state_shares": {"O": 0.39, "Si": 0.0, "Hf": 0.61, "Ca": 0.0, "Al": 0.0}, "threshold_shift_V": -0.109, "largest_force_left_eV_per_angstrom": 0.058, "dopants": {"Al": {"effective_coordination_number": 4.08, "oxygen_bond_angstrom": 1.792, "share_of_its_oxygens_on_Si": 0.53, "share_of_its_oxygens_on_Hf": 0.32}, "Ca": {"effective_coordination_number": 4.08, "oxygen_bond_angstrom": 2.3, "share_of_its_oxygens_on_Si": 0.56, "share_of_its_oxygens_on_Hf": 0.44}}, "Si_O_Si_bridges": 41, "oxygens_on_one_Si": 14, "O_O_bonds": 0}, "structure_from_the_learned_potentials": {"cell_angstrom": [10.5, 10.5, 28.0], "elements": "O Si Si O O Si Si O O Si O O O O O O Si Si O O O O O Si O O O O O Si O O Si Si Si O O O O O Si O Si O O Si O Si O O O O O O Si Si Si O Si O Si O O O O O Si Si Si O O O O O O O Hf O O Hf Hf O Hf O Hf O O Hf O O O Hf O O Hf O Hf O O Hf O O O O Hf O O O Hf Hf O O O Hf O Hf O Hf O O O Hf O Hf O Hf O O O Hf O O Hf O O Hf O Hf O O O Hf O O O O O O Ca O Al Ca Al Al O O Al O O Al O O Al", "tags": "0111011010010010000011001111000001011000110100110100011000110100110110001221211212112121121222211112112222122112222121112112211212111221221121221111111111111111111", "positions_angstrom": [[3.617, 1.126, 7.144], [8.079, 0.742, 11.739], [5.423, 1.822, 11.087], [8.52, 1.044, 10.201], [2.63, 7.328, 5.317], [9.547, 5.053, 15.282], [2.483, 1.876, 11.285], [6.095, 4.151, 5.554], [4.143, 6.349, 12.554], [1.507, 3.139, 5.94], [9.418, 0.23, 5.771], [1.908, 8.579, 9.622], [2.141, 4.634, 5.701], [0.182, 6.115, 5.763], [5.933, 2.866, 9.968], [10.441, 2.784, 5.608], [6.279, 2.517, 5.745], [1.749, 6.162, 6.093], [7.219, 9.412, 6.623], [8.988, 1.961, 7.694], [2.245, 0.207, 11.296], [7.716, 9.644, 12.01], [2.459, 2.173, 5.043], [8.832, 9.543, 6.724], [10.433, 4.28, 14.06], [1.403, 2.682, 12.178], [6.48, 7.458, 13.073], [7.962, 5.171, 14.896], [9.32, 8.074, 6.328], [2.61, 7.685, 8.413], [4.846, 8.746, 6.084], [6.202, 2.205, 7.344], [6.778, 5.261, 6.545], [6.66, 9.086, 13.133], [9.443, 6.507, 6.699], [0.539, 0.682, 9.43], [6.715, 1.608, 12.056], [1.699, 2.822, 7.535], [9.465, 6.393, 8.331], [7.808, 2.2, 5.293], [9.538, 1.124, 14.427], [4.386, 8.4, 10.756], [3.26, 8.761, 5.861], [6.322, 4.861, 12.716], [5.09, 1.649, 5.028], [9.194, 1.832, 6.069], [3.995, 2.355, 12.012], [1.07, 9.833, 10.311], [9.324, 9.931, 8.222], [6.045, 6.488, 10.588], [3.969, 6.852, 8.727], [2.619, 8.9, 7.338], [6.53, 4.688, 8.045], [9.142, 1.208, 12.839], [1.06, 3.152, 13.788], [3.077, 2.262, 8.171], [6.088, 8.315, 6.99], [6.265, 6.781, 6.5], [5.705, 6.215, 12.193], [10.314, 9.178, 10.981], [3.602, 1.123, 5.513], [2.699, 2.15, 9.742], [8.343, 5.433, 6.2], [1.749, 6.509, 7.701], [4.788, 0.474, 10.57], [5.31, 9.918, 12.949], [5.746, 3.326, 8.422], [9.496, 0.91, 8.902], [5.104, 7.502, 9.704], [5.972, 8.356, 8.623], [3.092, 10.142, 5.01], [4.138, 3.494, 8.271], [1.566, 1.098, 17.413], [0.359, 7.864, 20.966], [0.407, 9.615, 22.921], [1.597, 6.032, 19.394], [1.773, 9.613, 21.446], [7.065, 9.234, 14.739], [6.805, 0.771, 17.136], [7.022, 2.606, 21.464], [3.214, 5.898, 16.604], [5.611, 0.861, 20.976], [8.202, 2.519, 17.328], [4.407, 2.524, 19.14], [9.614, 4.357, 22.556], [1.984, 7.502, 17.37], [8.466, 9.611, 22.986], [0.24, 4.528, 18.601], [4.325, 9.423, 18.692], [8.133, 4.356, 21.178], [7.12, 8.16, 17.148], [7.022, 6.107, 21.464], [3.209, 9.611, 22.98], [8.468, 6.11, 22.986], [1.773, 2.612, 21.443], [3.69, 0.944, 14.396], [5.834, 7.956, 18.833], [6.854, 3.906, 17.137], [9.588, 10.109, 14.972], [7.025, 9.608, 21.46], [1.366, 9.656, 19.192], [4.019, 0.922, 17.218], [5.652, 2.606, 22.937], [5.606, 4.356, 20.978], [1.772, 6.113, 21.446], [2.888, 7.864, 21.162], [10.169, 8.541, 17.112], [8.136, 7.858, 21.173], [9.612, 7.859, 22.556], [5.784, 4.17, 18.773], [6.469, 6.066, 19.307], [5.608, 7.852, 20.977], [8.467, 2.606, 22.99], [9.614, 0.86, 22.555], [5.653, 6.105, 22.937], [2.655, 9.851, 17.55], [0.356, 4.362, 20.965], [5.551, 0.764, 18.754], [6.821, 9.65, 19.377], [9.61, 2.814, 18.835], [0.409, 2.612, 22.922], [2.973, 2.71, 17.78], [6.932, 2.468, 19.26], [4.355, 4.36, 22.558], [5.651, 9.609, 22.927], [5.955, 7.491, 15.61], [2.311, 6.717, 14.926], [2.89, 0.861, 21.16], [9.65, 6.172, 18.672], [4.355, 7.86, 22.558], [4.239, 4.361, 17.462], [4.732, 7.136, 17.284], [0.249, 1.116, 18.907], [2.886, 4.365, 21.162], [0.408, 6.11, 22.923], [8.548, 9.611, 16.595], [0.361, 0.866, 20.964], [4.356, 0.859, 22.557], [9.218, 0.51, 17.835], [1.62, 2.739, 19.314], [8.139, 0.859, 21.17], [0.452, 7.601, 18.848], [3.21, 2.612, 22.973], [3.21, 6.114, 22.978], [10.211, 6.517, 15.469], [5.155, 5.731, 15.18], [9.632, 4.117, 16.671], [2.877, 8.918, 12.967], [8.962, 7.882, 9.797], [0.514, 1.794, 14.498], [6.353, 4.545, 14.463], [6.016, 0.953, 15.042], [3.911, 2.6, 13.897], [0.931, 7.755, 15.85], [4.372, 8.461, 14.94], [1.952, 9.372, 15.66], [3.173, 9.815, 14.459], [1.798, 4.461, 17.215], [5.456, 3.029, 14.535], [4.0, 9.759, 11.682], [2.528, 3.542, 14.351], [8.388, 1.862, 15.327], [3.379, 7.369, 13.693]]}, "structure_after_r2SCAN": {"cell_angstrom": [10.5, 10.5, 28.0], "elements": "O Si Si O O Si Si O O Si O O O O O O Si Si O O O O O Si O O O O O Si O O Si Si Si O O O O O Si O Si O O Si O Si O O O O O O Si Si Si O Si O Si O O O O O Si Si Si O O O O O O O Hf O O Hf Hf O Hf O Hf O O Hf O O O Hf O O Hf O Hf O O Hf O O O O Hf O O O Hf Hf O O O Hf O Hf O Hf O O O Hf O Hf O Hf O O O Hf O O Hf O O Hf O Hf O O O Hf O O O O O O Ca O Al Ca Al Al O O Al O O Al O O Al", "tags": "0111011010010010000011001111000001011000110100110100011000110100110110001221211212112121121222211112112222122112222121112112211212111221221121221111111111111111111", "positions_angstrom": [[3.617, 1.126, 7.144], [8.146, 0.588, 11.654], [5.507, 1.7, 11.027], [8.56, 1.019, 10.154], [2.63, 7.328, 5.317], [9.7, 4.795, 15.195], [2.578, 1.776, 11.25], [6.095, 4.151, 5.554], [4.252, 6.103, 12.427], [1.507, 3.139, 5.94], [9.418, 0.23, 5.771], [1.956, 8.554, 9.645], [2.141, 4.634, 5.701], [0.182, 6.115, 5.763], [5.956, 2.806, 9.946], [10.441, 2.784, 5.608], [6.279, 2.517, 5.745], [1.749, 6.162, 6.093], [7.219, 9.412, 6.623], [8.988, 1.961, 7.694], [2.316, 0.12, 11.275], [7.737, 9.481, 11.831], [2.459, 2.173, 5.043], [8.832, 9.543, 6.724], [10.535, 4.018, 13.962], [1.492, 2.583, 12.106], [6.55, 7.285, 12.941], [8.111, 4.943, 14.806], [9.32, 8.074, 6.328], [2.61, 7.685, 8.413], [4.846, 8.746, 6.084], [6.202, 2.205, 7.344], [6.778, 5.261, 6.545], [6.722, 8.926, 13.0], [9.443, 6.507, 6.699], [0.584, 0.648, 9.405], [6.797, 1.467, 11.992], [1.699, 2.822, 7.535], [9.465, 6.393, 8.331], [7.808, 2.2, 5.293], [9.748, 0.801, 14.278], [4.534, 8.263, 10.804], [3.26, 8.761, 5.861], [6.493, 4.688, 12.584], [5.09, 1.649, 5.028], [9.194, 1.832, 6.069], [4.093, 2.225, 11.957], [1.105, 9.81, 10.302], [9.324, 9.931, 8.222], [6.12, 6.337, 10.46], [3.969, 6.852, 8.727], [2.619, 8.9, 7.338], [6.53, 4.688, 8.045], [9.266, 0.947, 12.728], [1.198, 2.934, 13.725], [3.077, 2.262, 8.171], [6.088, 8.315, 6.99], [6.265, 6.781, 6.5], [5.813, 6.016, 12.061], [10.348, 9.165, 10.975], [3.602, 1.123, 5.513], [2.746, 2.067, 9.719], [8.343, 5.433, 6.2], [1.749, 6.509, 7.701], [4.848, 0.364, 10.498], [5.386, 9.796, 12.892], [5.746, 3.326, 8.422], [9.539, 0.9, 8.875], [5.163, 7.415, 9.669], [5.972, 8.356, 8.623], [3.092, 10.142, 5.01], [4.138, 3.494, 8.271], [2.026, 0.683, 17.246], [0.8, 7.445, 20.755], [0.849, 9.196, 22.71], [2.013, 5.643, 19.17], [2.214, 9.194, 21.235], [7.202, 9.036, 14.576], [7.216, 0.291, 16.988], [7.463, 2.188, 21.254], [3.488, 5.542, 16.405], [6.052, 0.443, 20.765], [8.588, 2.152, 17.192], [4.812, 2.106, 18.911], [10.055, 3.939, 22.346], [2.286, 7.164, 17.188], [8.907, 9.192, 22.775], [0.635, 4.139, 18.436], [4.73, 9.064, 18.566], [8.575, 3.938, 20.967], [7.4, 7.784, 16.894], [7.463, 5.689, 21.253], [3.65, 9.193, 22.77], [8.909, 5.692, 22.775], [2.214, 2.194, 21.233], [3.755, 0.756, 14.298], [6.218, 7.539, 18.619], [7.088, 3.382, 16.897], [9.814, 9.769, 14.785], [7.466, 9.19, 21.249], [1.787, 9.253, 19.006], [4.478, 0.505, 16.972], [6.093, 2.188, 22.726], [6.048, 3.937, 20.767], [2.213, 5.695, 21.235], [3.329, 7.445, 20.951], [10.427, 8.2, 17.024], [8.578, 7.44, 20.962], [10.053, 7.441, 22.345], [6.14, 3.771, 18.566], [6.86, 5.655, 19.07], [6.049, 7.434, 20.767], [8.908, 2.188, 22.779], [10.055, 0.441, 22.344], [6.094, 5.686, 22.726], [3.063, 9.413, 17.384], [0.798, 3.943, 20.754], [5.957, 0.34, 18.578], [7.261, 9.209, 19.164], [10.05, 2.419, 18.662], [0.85, 2.194, 22.711], [3.37, 2.318, 17.571], [7.351, 2.072, 19.069], [4.796, 3.942, 22.348], [6.093, 9.19, 22.716], [6.14, 7.237, 15.401], [2.495, 6.433, 14.772], [3.332, 0.442, 20.949], [10.022, 5.761, 18.558], [4.797, 7.441, 22.348], [4.54, 4.07, 17.366], [4.982, 6.845, 17.113], [0.671, 0.714, 18.698], [3.328, 3.946, 20.951], [0.849, 5.692, 22.712], [8.806, 9.296, 16.437], [0.803, 0.448, 20.753], [4.798, 0.441, 22.346], [9.634, 0.198, 17.602], [2.051, 2.334, 19.111], [8.58, 0.44, 20.959], [0.795, 7.21, 18.673], [3.651, 2.193, 22.762], [3.651, 5.695, 22.767], [10.403, 6.236, 15.363], [5.303, 5.459, 15.022], [9.849, 3.822, 16.548], [2.975, 8.734, 12.858], [9.003, 7.793, 9.886], [0.706, 1.515, 14.359], [6.526, 4.29, 14.319], [6.11, 0.702, 15.069], [4.047, 2.394, 13.816], [1.159, 7.448, 15.718], [4.522, 8.232, 14.806], [2.143, 9.067, 15.544], [3.308, 9.606, 14.345], [2.118, 4.038, 16.996], [5.61, 2.789, 14.413], [4.076, 9.655, 11.619], [2.671, 3.34, 14.279], [8.637, 1.54, 15.202], [3.49, 7.162, 13.533]]}, "run_times": ["melt and quench of 2 cells with the learned potential PET-MAD, 64 runs (163 atoms): 1,989 to 5,285 s each on 4 vCPUs (AMD EPYC, Intel Xeon).", "r²SCAN relaxation, 127 runs (163 atoms): 100 to 832 s each on 16 vCPUs (AMD EPYC, Intel Xeon).", "HSE06 single point, 4 runs (163 atoms): 403 to 799 s each on 16 vCPUs (AMD EPYC, Intel Xeon)."]}